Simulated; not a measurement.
{"formula": "MnGeOSe", "space_group": "P2_1/c", "property": "effective masses", "method": {"name": "r²SCAN without spin–orbit coupling or phonons, as the bare bands' conductivity masses, averaged over each edge's carriers at 300 K", "program": "The DFT code and BoltzTraP2 26.3.1", "known_error": "We have no test on magnets, whose masses depend strongly on the functional."}, "notes": ["A carrier's mass is the harmonic mean over directions.", "The distance to the next band is the least at one k-point, among the states within 0.1 eV of the edge.", "The moments are held in their order, which a real crystal may have lost at 300 K. Another order, even of nearly the same energy, can halve or double a heavy mass.", "The remaining notes are on the crystal's structure and ground state.", "r²SCAN can choose the wrong magnetic order, or give one to a crystal that really has none."], "caution": "The crystal's structure or ground state is in some doubt; see the notes after the results.", "values": {"electron_mass_mₑ": 1.4, "electron_masses_by_direction_mₑ": {"at 4° from a": 1.1, "along b": 1.3, "at 4° from the normal to the ab plane": 1.7}, "electron_density_of_states_mass_mₑ": 1.8, "effective_density_of_conduction_states_at_300_K_per_cm3": 6.1e+19, "distance_to_the_next_conduction_band_of_its_spin_eV": 0.0, "hole_mass_mₑ": 1.4, "hole_masses_by_direction_mₑ": {"at 17° from a": 0.73, "along b": 2.4, "at 17° from the normal to the ab plane": 3.3}, "hole_density_of_states_mass_mₑ": 2.6, "effective_density_of_valence_states_at_300_K_per_cm3": 1.1e+20, "distance_to_the_next_valence_band_of_its_spin_eV": 0.0}, "structure": {"cell": {"a": 6.954, "b": 15.263, "c": 5.817, "beta": 100.56}, "sites": [["Mn", "4e", 0.1025, 0.212, 0.1085], ["Mn", "4e", 0.2929, 0.6718, 0.1245], ["Ge", "4e", 0.2645, 0.6087, 0.6425], ["Ge", "4e", 0.3493, 0.0992, 0.7619], ["O", "4e", 0.1668, 0.181, 0.7989], ["O", "4e", 0.2097, 0.7142, 0.4549], ["Se", "4e", 0.1434, 0.5306, 0.2692], ["Se", "4e", 0.3598, 0.1119, 0.3445]], "relaxed_in": "r²SCAN", "starting_structure": "a calculated one from the Open Quantum Materials Database"}, "ground_state": {"method": "r²SCAN", "program": "dft", "energy_above_hull_meV_per_atom": 176, "magnetic_order": "antiferromagnetic"}, "notes_on_the_results": {"notes": ["The magnetic cell is twice as large as the crystal's primitive cell. That folds the bands, so the next band can be the same one, brought from another wavevector.", "The remaining notes are on the crystal's structure and ground state.", "The crystal's relaxation began in space group Pbca with 32 atoms in the primitive cell, and didn't keep that symmetry.", "Another structure of this formula, one from OQMD in space group Pca2_1, lies 24 meV per atom below the crystal.", "The pattern of the opposed spins is in doubt, since the order that was lowest in rougher runs seems to lack a change of structure by which the ground state gained.", "Without a U, the gap in r²SCAN of a compound with moments on an open d shell can be several times too narrow."]}, "run_times": {"this_property": ["r²SCAN single point with band energies, 10 runs (64 atoms, 40 k-points, spin-polarised): from 89 s (bands at 1 k-point) to 19 min (bands at 160 k-points) on 16 vCPUs, summing to 1.7 h.", "BoltzTraP2, band interpolation and Boltzmann transport (64 atoms, 28 bands, 478 irreducible k-points): 13 s on 4 vCPUs (AMD EPYC).", "Together these used 27 vCPU-hours."]}}